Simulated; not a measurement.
{"formula": "Hf2Co3Si4", "space_group": "Cmce", "property": "orbital make-up of the electronic states", "method": {"name": "r²SCAN, with Löwdin's projections of the states", "program": "our DFT code", "known_error": "In our tests on 61 crystals, our DFT code and VASP agreed within 0.05 eV on a centre and 1 point on a share nine times in ten, but another choice of orbitals often changes a share by 10 to 60% of itself, and typically moves a centre by 0.1 eV, or by 0.3 for an early metal's d and 0.7 for a metal's p."}, "notes": ["Our DFT code projects the states on free atoms' orbitals, made orthogonal by Löwdin's method, and our own script averages over energy, so counts and shares are approximate.", "A shell's centre is the mean energy of the middle 80% of its filled states, over all its element's atoms, and its marks are the means around their 10% and 90% points. Its count includes its share of the bonds, so a formally empty shell has one too.", "Energies are from the Fermi level, and states are counted down to −12 eV, or −17 for Hf 5d and Si 3p. A shell may have gaps between its marks, so its centre is a mean and needn't be a level. Weight in a distant band can pull a mark far out, and the centre too.", "Densities of states are of both spins, and are converged to about 5%, except beside narrow peaks and in dips. Those at the Fermi level are averaged over about 0.1 eV, so beside a steep edge they take in its tail.", "The rest of the states lies in shells that aren't named, such as most elements' outer s, or in no orbital, as between the atoms. Most metals' empty p shells aren't projected on, so their neighbours' counts and shares take in part of that weight.", "These states are calculated without spin–orbit coupling, which would split Hf 5d.", "The remaining notes are on the crystal's structure and ground state.", "r²SCAN puts the magnetic metals Cr, Fe and Co too low in energy beside many of their compounds, so one that has been made can seem unstable, most of all where that element is among its competing phases."], "structure": {"cell": {"a": 5.142, "b": 13.562, "c": 6.727}, "sites": [["Hf", "8f", 0, 0.1056, 0.4003], ["Co", "4a", 0, 0, 0], ["Co", "8e", 0.25, 0.2686, 0.25], ["Si", "8e", 0.25, 0.4374, 0.25], ["Si", "8f", 0, 0.1801, 0.0196]], "relaxed_in": "r²SCAN", "starting_structure": "a calculated one from the Alexandria database"}, "values": {"filled_shells": {"Hf 5d": {"electrons_per_atom": 3.3, "centre_eV": -3.13, "lower_mark_eV": -7.8, "upper_mark_eV": -0.6}, "Co 3d": {"electrons_per_atom": 8.0, "centre_eV": -2.1, "lower_mark_eV": -4.2, "upper_mark_eV": -0.7}, "Si 3p": {"electrons_per_atom": 2.9, "centre_eV": -4.39, "lower_mark_eV": -8.5, "upper_mark_eV": -1.4}}, "states_at_the_fermi_level_per_eV_per_atom": 0.45, "mean_states_per_eV_per_atom_in_ranges_from_the_fermi_level": {"−1.5 to 0 eV": 0.8, "−0.3 to 0 eV": 0.49, "0 to 0.3 eV": 0.4, "0 to 1.5 eV": 0.38}, "shares_at_the_fermi_level_percent": {"Co 3d": 48, "Hf 5d": 28, "Si 3p": 16, "the rest": 7}, "states_at_the_fermi_level_per_eV_per_atom_of_its_element": {"Hf 5d": 0.57, "Co 3d": 0.65, "Si 3p": 0.16}}, "ground_state": {"method": "r²SCAN", "program": "our DFT code", "energy_above_hull_meV_per_atom": 4, "magnetic_order": "none"}, "notes_on_the_results": {"notes": ["Within 1.5 eV of the Fermi level the density of states, per eV and atom and averaged over about 0.1 eV, is highest (1.26) at −1.05 eV. Within 1.5 eV of the Fermi level it is lowest (0.22) at +1.45 eV."]}, "run_times": {"this_property": ["Our DFT code, r²SCAN single point with density of states (18 atoms, 384 k-points, 1,960-point k-mesh for the density of states): 3.0 min on 16 vCPUs (Intel Xeon)."]}}